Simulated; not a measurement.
{"formula": "Cs3Ca2I7", "space_group": "I4/mmm", "property": "band gap", "method": {"name": "HSE06, without phonons or spin–orbit coupling, but for the values that name the coupling", "program": "dft"}, "notes": ["The change that spin–orbit coupling makes to the gap is from HSE06 made self-consistent with it.", "Coordinates of k are in the reciprocal axes of the conventional cell."], "values": {"band_gap_eV": 4.74, "gap_type": "indirect", "valence_top_at": "zone-boundary point k = (0.5, 0.5, 0)", "conduction_bottom_at": "Γ", "least_direct_gap_eV": 4.98, "least_direct_gap_at": "Γ", "band_gap_with_spin_orbit_eV": 4.54, "least_direct_gap_with_spin_orbit_eV": 4.63}, "structure": {"cell": {"a": 6.083, "c": 31.029}, "sites": [["Cs", "2a", 0, 0, 0], ["Cs", "4e", 0, 0, 0.1796], ["Ca", "4e", 0, 0, 0.3996], ["I", "2b", 0, 0, 0.5], ["I", "4e", 0, 0, 0.3011], ["I", "8g", 0, 0.5, 0.0947]], "relaxed_in": "r²SCAN+rVV10", "starting_structure": "a calculated one from the Alexandria database"}, "ground_state": {"method": "r²SCAN+rVV10", "program": "dft", "energy_above_hull_meV_per_atom": 25, "band_gap_eV": 4.08, "band_gap_with_spin_orbit_eV": 3.9, "magnetic_order": "none"}, "notes_on_the_results": {"on_the_method": {"known_error": "In our tests on ten ionic halides to which it gave 4 to 6 eV, HSE06 was 1.1 to 2.6 eV narrower than the measured band gap."}}, "run_times": {"this_property": ["HSE06 single point with band energies, 2 runs (12 atoms, 9 k-points): 24 s (bands at 1 k-point) and 32 s (bands at 5 k-points) on 16 vCPUs (Intel Xeon).", "HSE06+SOC single point with band energies (12 atoms, 9 k-points, bands at 1 k-point): 1.9 min on 32 vCPUs (Intel Xeon).", "Together these used 76 vCPU-minutes."]}}